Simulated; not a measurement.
{"formula": "C8H7Cl4N2O2", "space_group": "P2_1/m", "property": "plasma frequency and Fermi velocity", "method": {"name": "r²SCAN+rVV10", "program": "The DFT code and BoltzTraP2 26.3.1", "known_error": "In our tests on 28 metals, its plasma frequencies missed the measured ones by 13% in the median and were mostly too high, most of all in the magnets Fe and FeSn, at 1.7 and 2.6 times the measured."}, "notes": ["BoltzTraP2 interpolated the bands from 354 irreducible k-points. The sums over the Fermi surface are at 300 K, without spin–orbit coupling. The plasma frequency is Drude's, unscreened. All electrons are taken to have one mean free path λ, which isn't calculated. Correlations that make electrons heavier are left out."], "caution": "Some of these results are doubtful; see the notes after them.", "values": {"plasma_frequency_eV": 1.12, "rms_fermi_velocity_1e5_m_per_s": 3.48, "resistivity_times_mean_free_path_1e-16_ohm_m2": 136, "lowest_plasma_frequency_eV": 0.06, "highest_plasma_frequency_eV": 1.92, "resistivity_times_mean_free_path_along_best_axis_1e-16_ohm_m2": 45.9, "resistivity_times_mean_free_path_along_worst_axis_1e-16_ohm_m2": null}, "structure": {"cell": {"a": 3.723, "b": 16.457, "c": 8.769, "beta": 101.12}, "sites": [["C", "2e", 0.2095, 0.25, 0.2283], ["C", "2e", 0.2929, 0.25, 0.075], ["C", "4f", 0.2943, 0.5734, 0.5171], ["C", "4f", 0.3354, 0.5431, 0.3663], ["C", "4f", 0.4728, 0.5265, 0.6502], ["H", "2e", 0.3954, 0.25, 0.7463], ["H", "2e", 0.4672, 0.25, 0.3126], ["H", "2e", 0.5942, 0.25, 0.589], ["H", "4f", 0.0547, 0.1956, 0.2462], ["H", "4f", 0.2017, 0.1988, 0.5826], ["O", "4f", 0.1155, 0.6367, 0.5327], ["N", "2e", 0.3515, 0.25, 0.626], ["N", "2e", 0.3681, 0.25, 0.9534], ["Cl", "4f", 0.135, 0.6001, 0.2089], ["Cl", "4f", 0.4349, 0.5625, 0.8294]], "relaxed_in": "r²SCAN+rVV10", "starting_structure": "a measured one from the Crystallography Open Database"}, "ground_state": {"method": "r²SCAN+rVV10", "program": "dft", "energy_above_hull_meV_per_atom": 259, "magnetic_order": "none"}, "notes_on_the_results": {"notes": ["The plasma frequency is 1.92 eV along a, 0.20 along b and 0.06 normal to the ab plane, with a root mean square of 1.12. On their own k-mesh, these sums have 0.045 states per eV and atom at the Fermi level.", "The resistivity times λ is 45.9 × 10⁻¹⁶ Ω m² along a, 4400 along b and 51000 normal to the ab plane, with a harmonic mean of 136. A product of over 999 isn't given as a value, since it is only rough, and the k-mesh's noise can make it far too low.", "A plasma frequency under 0.2 eV may be mostly the k-mesh's noise.", "Its free electrons move almost only along one direction. Such a metal often opens a gap by a Peierls distortion, which needs a larger cell or less symmetry than the relaxation allows.", "The remaining notes are on the crystal's structure and ground state.", "The ground state's Fermi level lies about 0.7 eV above a gap of about 0.6 eV, with 2 electrons between them for every 46 atoms, and about 0.7 eV below a gap of about 2.0 eV, with 2 holes between them for every 46 atoms."]}, "run_times": {"this_property": ["r²SCAN+rVV10 single point with band energies, 5 runs (46 atoms, 88 k-points): from 27 s (bands at 64 k-points) to 52 s (bands at 320 k-points) on 16 vCPUs, summing to 3.4 min.", "BoltzTraP2, band interpolation and Boltzmann transport, 3 runs (46 atoms, 2 bands): from 2 s (64 irreducible k-points) to 2 s (354 irreducible k-points) on 4 vCPUs (AMD EPYC), summing to 6 s.", "Together these used 54 vCPU-minutes."]}}